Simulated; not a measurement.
{"material": "amorphous SiO₂/largely crystalline HfO₂ with an oxide layer of 75% Ga and 25% Ge", "family": "dipole layers between amorphous silica and largely crystalline hafnia", "design": {"dopant": "Ge", "codopant": "Ga", "share": 75}, "added_cations_1e14_per_cm2": {"Ga": 5.44, "Ge": 1.81}, "method": "Learned potentials made this structure. NEP89 quenched the two films, and PET-MAD relaxed them, and then, with every mass set to 25 u, melted the middle of the stack at 5000 K, held it at 3200 K for 4.5 ps, cooled it to 1400 K in 9 ps and then to 100 K, and relaxed it. r²SCAN at 500 eV (PAW, Γ point, dipole correction) then relaxed it for up to 12 steps, towards 0.12 eV/Å. Atoms tagged 0 stayed where the potentials put them, and those tagged 2 moved as one body. The undoped stacks' and crystalline oxides' values were calculated beforehand in the DFT code, with the same PAW files. A threshold shift is the vacuum step of a blank, which is the same stack with a layer of HfO₂, less this stack's.", "check_against_measurements": "This method missed its check: for six elements, differences between mean shifts were 0.32 V off, where 0.25 was allowed and predicting no change gives 0.44. That supports a large change's direction, and not its size. The other quantities are unchecked. No measured shift was compared for Ga. No measured shift was compared for Ge.", "limits": "There is no silicon channel, gate metal or fixed charge, and the layer was put at the interface by hand. The potentials have no explicit long-range electrostatics. PET-MAD's energies favour large dipoles more than r²SCAN's do, so it probably exaggerates differences between layers. The slab's free faces can set its gap. The melt's height is fixed by an assumed volume for each oxide, which the added thickness mostly repeats.", "note": "This is one small glass. Its step scatters from glass to glass by 0.6 to 1.2 V, depending on the layer, so only the mean of many is a prediction. A state's shares are as the DFT code divides it among the atoms, and another division would give other shares.", "zero_of_the_shifts": "The blank only adds HfO₂ to HfO₂, which should shift nothing, yet its vacuum step lies 0.26 ± 0.05 V from that of the stack with no layer, for an unknown cause. So the zero of these shifts is unsure by about that much, and those from the blank were mostly more negative than the measured ones.", "threshold_shift_of_all_cells_V": {"mean": 0.175, "standard_error": 0.072, "cells": 128, "mean_from_the_stack_with_no_layer": 0.44}, "r2SCAN": {"vacuum_step_hafnia_less_silica_eV": -1.503, "slab_gap_eV": 3.795, "highest_filled_state_shares": {"O": 0.94, "Si": 0.0, "Hf": 0.01, "Ge": 0.0, "Ga": 0.04}, "lowest_empty_state_shares": {"O": 0.38, "Si": 0.0, "Hf": 0.61, "Ge": 0.0, "Ga": 0.0}, "threshold_shift_V": 0.496, "largest_force_left_eV_per_angstrom": 0.226, "dopants": {"Ga": {"effective_coordination_number": 3.96, "oxygen_bond_angstrom": 1.86, "share_of_its_oxygens_on_Si": 0.36, "share_of_its_oxygens_on_Hf": 0.64}, "Ge": {"effective_coordination_number": 3.94, "oxygen_bond_angstrom": 1.758, "share_of_its_oxygens_on_Si": 0.12, "share_of_its_oxygens_on_Hf": 0.75}}, "Si_O_Si_bridges": 44, "oxygens_on_one_Si": 8, "O_O_bonds": 0}, "structure_from_the_learned_potentials": {"cell_angstrom": [10.5, 10.5, 29.0], "elements": "O Si O Si O O O O O O Si O Si O O O O Si O Si O O O Si O O Si O O O O Si Si Si O O Si O Si O O O O O O O Si Si Si O Si O Si Si O Si O O O O Si O Si Si O O O O O O Si O O Hf O O Hf Hf Hf Hf O Hf O O Hf O Hf Hf Hf Hf O Hf O O O Hf O O Hf Hf O O O O O O O O O O O Hf Hf O O O O O Hf O Hf Hf O Hf Hf O O O Hf O O O O O O O Hf O O O O O O O O O O O Ge Ga O O O O Ga O O O Ga Ge Ga O Ga Ga O", "tags": "011100111010010010100100011001100000111000110001110100000111101111111011211212222112122221111221122112222122121211212221211211122221121111121211111111111111111111111", "positions_angstrom": [[3.092, 1.121, 7.75], [0.682, 9.862, 12.83], [5.324, 5.661, 10.003], [5.873, 9.017, 11.012], [2.183, 6.984, 5.959], [3.866, 6.94, 7.999], [2.03, 2.319, 9.649], [10.393, 7.344, 10.615], [5.792, 0.916, 14.045], [9.058, 6.115, 8.668], [3.013, 10.13, 10.998], [5.565, 9.463, 7.592], [1.804, 0.98, 8.715], [0.465, 4.923, 10.019], [3.583, 2.873, 5.936], [0.832, 9.074, 6.597], [8.127, 1.113, 10.187], [8.568, 6.41, 7.158], [2.031, 10.204, 9.69], [7.041, 9.083, 8.153], [3.903, 4.361, 8.233], [0.088, 8.372, 12.957], [1.005, 6.893, 8.27], [4.42, 4.039, 6.719], [9.868, 6.897, 6.268], [4.849, 4.886, 14.863], [6.98, 0.284, 13.177], [9.535, 0.22, 5.589], [8.294, 2.97, 8.218], [0.242, 2.902, 13.651], [4.295, 9.212, 10.643], [8.001, 0.454, 6.122], [0.483, 0.132, 6.324], [3.167, 1.306, 6.145], [6.786, 10.088, 5.384], [8.024, 4.979, 6.535], [1.641, 5.023, 11.122], [6.082, 4.752, 12.53], [5.736, 4.39, 10.968], [7.524, 7.674, 7.4], [7.779, 2.079, 5.943], [0.487, 0.898, 7.771], [6.858, 8.861, 9.722], [8.8, 6.573, 12.661], [7.997, 10.326, 7.651], [5.934, 3.531, 6.925], [3.774, 6.914, 6.355], [8.213, 2.725, 9.815], [3.073, 2.593, 10.891], [2.166, 9.568, 12.242], [7.532, 3.424, 6.867], [7.494, 4.259, 14.954], [3.947, 5.738, 9.106], [5.308, 9.598, 5.995], [4.627, 8.132, 5.643], [0.841, 7.464, 6.746], [4.285, 0.281, 5.577], [7.033, 3.684, 10.338], [0.612, 10.43, 14.322], [10.342, 0.31, 11.764], [9.127, 1.352, 11.503], [4.343, 5.45, 5.891], [10.475, 6.321, 9.366], [6.245, 5.012, 14.14], [9.484, 2.858, 10.902], [0.911, 5.773, 12.492], [2.204, 3.671, 11.781], [2.804, 5.824, 10.302], [8.165, 1.344, 12.822], [1.712, 0.873, 5.512], [10.247, 7.028, 12.196], [6.401, 2.159, 16.396], [3.622, 3.133, 21.609], [8.646, 9.629, 16.034], [4.907, 4.846, 19.987], [8.822, 8.379, 23.564], [1.132, 8.273, 18.2], [10.119, 3.128, 23.192], [2.208, 8.381, 22.091], [4.871, 3.129, 23.194], [6.343, 10.129, 21.802], [6.267, 1.123, 18.248], [7.848, 10.434, 17.82], [8.871, 6.628, 21.606], [9.135, 10.096, 19.372], [8.822, 1.381, 23.564], [10.119, 6.628, 23.192], [10.12, 10.128, 23.193], [7.456, 1.379, 22.088], [8.483, 6.285, 15.868], [2.074, 10.216, 18.079], [3.484, 3.302, 19.477], [7.828, 5.981, 17.762], [8.871, 10.127, 21.606], [3.573, 8.382, 23.567], [6.18, 4.905, 18.508], [2.66, 8.408, 19.91], [3.573, 4.885, 23.568], [2.207, 4.882, 22.092], [3.582, 6.521, 19.487], [1.972, 4.672, 15.682], [0.763, 4.879, 23.614], [3.573, 1.382, 23.566], [8.822, 4.88, 23.565], [1.094, 6.631, 21.803], [2.513, 6.873, 17.868], [8.873, 3.129, 21.606], [6.016, 8.378, 23.612], [10.145, 1.367, 19.15], [6.344, 3.128, 21.803], [4.416, 4.122, 17.653], [4.87, 10.128, 23.193], [0.477, 4.406, 17.286], [10.104, 9.516, 17.458], [6.015, 1.378, 23.615], [10.32, 8.276, 19.721], [1.093, 3.129, 21.805], [1.094, 10.131, 21.804], [7.457, 4.879, 22.088], [7.722, 1.182, 19.98], [2.206, 1.38, 22.092], [9.181, 6.418, 19.38], [7.742, 8.25, 19.625], [7.456, 8.379, 22.089], [3.555, 10.331, 19.486], [10.382, 6.558, 17.684], [5.47, 9.617, 19.037], [3.622, 10.13, 21.608], [4.87, 6.628, 23.192], [6.343, 6.628, 21.801], [3.622, 6.632, 21.608], [7.168, 8.295, 16.733], [10.028, 5.084, 15.455], [0.764, 8.379, 23.616], [4.698, 1.592, 19.375], [2.349, 1.425, 20.0], [8.801, 3.044, 19.421], [7.722, 4.949, 20.007], [10.173, 4.605, 19.301], [0.764, 1.378, 23.616], [9.314, 7.913, 15.315], [6.015, 4.878, 23.614], [5.408, 6.932, 18.528], [2.388, 4.993, 20.017], [7.638, 9.466, 13.942], [1.906, 3.224, 18.23], [0.747, 2.187, 16.465], [8.848, 1.16, 15.435], [6.466, 8.337, 18.339], [1.208, 1.426, 18.089], [6.941, 3.052, 18.58], [6.321, 10.359, 11.785], [9.126, 3.425, 17.331], [3.427, 1.136, 11.469], [7.451, 7.718, 13.197], [6.123, 7.78, 11.992], [3.643, 2.286, 15.319], [6.862, 6.529, 14.5], [0.797, 4.48, 14.234], [5.038, 1.331, 15.55], [0.156, 1.585, 14.881], [4.509, 3.33, 10.792], [3.677, 4.014, 15.93], [8.079, 2.772, 15.915], [4.933, 0.206, 16.864]]}, "structure_after_r2SCAN": {"cell_angstrom": [10.5, 10.5, 29.0], "elements": "O Si O Si O O O O O O Si O Si O O O O Si O Si O O O Si O O Si O O O O Si Si Si O O Si O Si O O O O O O O Si Si Si O Si O Si Si O Si O O O O Si O Si Si O O O O O O Si O O Hf O O Hf Hf Hf Hf O Hf O O Hf O Hf Hf Hf Hf O Hf O O O Hf O O Hf Hf O O O O O O O O O O O Hf Hf O O O O O Hf O Hf Hf O Hf Hf O O O Hf O O O O O O O Hf O O O O O O O O O O O Ge Ga O O O O Ga O O O Ga Ge Ga O Ga Ga O", "tags": "011100111010010010100100011001100000111000110001110100000111101111111011211212222112122221111221122112222122121211212221211211122221121111121211111111111111111111111", "positions_angstrom": [[3.092, 1.121, 7.75], [0.623, 9.822, 12.732], [5.321, 5.631, 9.992], [5.861, 9.03, 10.987], [2.183, 6.984, 5.959], [3.866, 6.94, 7.999], [1.992, 2.305, 9.657], [10.362, 7.329, 10.611], [5.735, 1.387, 13.704], [9.058, 6.115, 8.668], [2.985, 10.074, 10.973], [5.565, 9.463, 7.592], [1.804, 0.98, 8.715], [0.474, 4.912, 9.997], [3.583, 2.873, 5.936], [0.832, 9.074, 6.597], [8.093, 1.093, 10.107], [8.568, 6.41, 7.158], [2.037, 10.179, 9.648], [7.041, 9.083, 8.153], [3.903, 4.361, 8.233], [-0.001, 8.35, 12.956], [1.005, 6.893, 8.27], [4.42, 4.039, 6.719], [9.868, 6.897, 6.268], [4.672, 4.902, 14.919], [6.849, 0.46, 12.999], [9.535, 0.22, 5.589], [8.294, 2.97, 8.218], [-0.143, 2.975, 13.551], [4.268, 9.154, 10.629], [8.001, 0.454, 6.122], [0.483, 0.132, 6.324], [3.167, 1.306, 6.145], [6.786, 10.088, 5.384], [8.024, 4.979, 6.535], [1.624, 5.009, 11.127], [5.874, 4.702, 12.513], [5.674, 4.335, 10.938], [7.524, 7.674, 7.4], [7.779, 2.079, 5.943], [0.487, 0.898, 7.771], [6.857, 8.845, 9.712], [8.712, 6.555, 12.646], [7.997, 10.326, 7.651], [5.934, 3.531, 6.925], [3.774, 6.914, 6.355], [8.186, 2.712, 9.796], [3.03, 2.554, 10.902], [2.113, 9.475, 12.189], [7.532, 3.424, 6.867], [7.321, 4.362, 14.879], [3.947, 5.738, 9.106], [5.308, 9.598, 5.995], [4.627, 8.132, 5.643], [0.841, 7.464, 6.746], [4.285, 0.281, 5.577], [7.012, 3.645, 10.375], [0.494, 10.517, 14.154], [10.334, 0.223, 11.586], [9.148, 1.299, 11.375], [4.343, 5.45, 5.891], [10.475, 6.314, 9.362], [6.013, 5.059, 14.088], [9.503, 2.812, 10.808], [0.829, 5.747, 12.473], [2.182, 3.654, 11.791], [2.805, 5.803, 10.314], [8.212, 1.296, 12.704], [1.712, 0.873, 5.512], [10.161, 7.001, 12.184], [6.008, 2.369, 16.205], [2.952, 3.173, 21.47], [8.026, 9.714, 15.928], [4.249, 4.89, 19.815], [8.152, 8.419, 23.425], [0.424, 8.329, 18.111], [9.449, 3.168, 23.053], [1.538, 8.421, 21.952], [4.201, 3.169, 23.055], [5.673, 10.169, 21.663], [5.678, 1.241, 17.99], [7.262, 10.565, 17.678], [8.202, 6.668, 21.467], [8.463, 10.214, 19.264], [8.152, 1.421, 23.425], [9.449, 6.668, 23.053], [9.45, 10.168, 23.054], [6.786, 1.418, 21.949], [8.117, 6.276, 15.844], [1.458, 10.222, 17.967], [2.857, 3.291, 19.337], [7.132, 6.016, 17.626], [8.201, 10.167, 21.468], [2.903, 8.421, 23.428], [5.554, 4.915, 18.338], [2.034, 8.393, 19.7], [2.903, 4.925, 23.429], [1.537, 4.922, 21.953], [2.906, 6.498, 19.375], [1.681, 4.724, 15.597], [0.093, 4.919, 23.475], [2.903, 1.422, 23.428], [8.153, 4.92, 23.426], [0.424, 6.67, 21.664], [1.512, 6.532, 17.856], [8.203, 3.169, 21.467], [5.346, 8.418, 23.473], [9.547, 1.432, 19.022], [5.674, 3.168, 21.664], [3.851, 4.003, 17.523], [4.2, 10.168, 23.054], [0.221, 4.852, 17.278], [9.487, 9.564, 17.351], [5.345, 1.418, 23.476], [9.665, 8.361, 19.631], [0.424, 3.169, 21.666], [0.424, 10.171, 21.665], [6.787, 4.918, 21.95], [7.088, 1.244, 19.847], [1.536, 1.42, 21.954], [8.435, 6.513, 19.279], [7.02, 8.328, 19.509], [6.786, 8.419, 21.95], [2.924, 10.361, 19.363], [9.536, 6.774, 17.494], [4.779, 9.699, 18.737], [2.952, 10.17, 21.47], [4.2, 6.668, 23.053], [5.673, 6.668, 21.663], [2.952, 6.672, 21.469], [6.593, 8.373, 16.641], [9.823, 5.292, 15.414], [0.095, 8.419, 23.477], [4.056, 1.601, 19.11], [1.73, 1.454, 19.87], [8.311, 3.172, 19.256], [7.04, 5.022, 19.88], [9.566, 4.855, 19.276], [0.095, 1.418, 23.477], [8.662, 7.988, 15.058], [5.345, 4.918, 23.475], [4.679, 6.97, 18.336], [1.757, 4.982, 19.926], [7.241, 9.66, 13.919], [1.235, 3.304, 18.184], [0.459, 2.123, 16.251], [8.479, 1.208, 15.379], [5.776, 8.362, 18.168], [0.588, 1.478, 17.91], [6.471, 3.126, 18.407], [6.211, 10.47, 11.626], [8.82, 3.605, 17.251], [3.347, 1.087, 11.483], [7.454, 7.792, 13.312], [6.183, 7.866, 12.014], [3.348, 2.352, 14.9], [6.554, 6.576, 14.415], [0.483, 4.494, 14.185], [4.802, 1.488, 15.167], [-0.211, 1.574, 14.705], [4.469, 3.262, 10.724], [3.333, 3.974, 15.721], [7.79, 2.855, 15.876], [4.678, 0.283, 16.405]]}, "run_times": ["melt and quench of 2 cells with the learned potential PET-MAD, 64 runs (165 atoms): 2,608 to 5,691 s each on 4 vCPUs (AMD EPYC, Intel Xeon).", "r²SCAN relaxation, 128 runs (165 atoms): 103 to 816 s each on 16 vCPUs (AMD EPYC, Intel Xeon).", "HSE06 single point, 4 runs (165 atoms): 396 to 759 s each on 16 vCPUs (AMD EPYC)."]}